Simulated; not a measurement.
{"series": "Guests put into the same voids of amorphous TiB₂, in which only the guest changes", "guest": "Pt", "host": "amorphous TiB₂", "what": "One extra Pt atom, put in turn into each cell's roomiest void and the roomiest that lies 4.5 Å or more from that, and the lowest way that was found out of the place in which it comes to rest. That can be the site of a host atom, which it has pushed away. These are single hops, often uphill or with neighbours moving too, and not a path across the film.", "method": "Plane-wave PAW DFT in our DFT code, in neutral cells at the host's own lattice, with a Gaussian smearing of 0.1 eV and no vibrational terms. r²SCAN relaxed the atoms to about 0.025 eV/Å, and ran climbing-image elastic bands to 0.06, at the one k-point (¼, ¼, ¼) and without the program's default test that a top has only one unstable direction. Its energies are single points with a search for lower electronic states, on a shifted 2×2×2 mesh, with a smooth cutoff centred on 570 eV, and are extrapolated to no smearing. PBEsol and RPBE have the same structures, scaled to the host's volume in that functional, with no relaxation or search of their own, so a very low barrier can come out negative. They start from r²SCAN's state, or for a foreign guest from V to Ni afresh, with a moment on it.", "search": "The learned potential PET-MAD-S 1.6 let the guest fall, up to six times, to any lower state that it found within 2 Å or behind a barrier under 0.3 eV. It then pulled it in up to 16 directions until it rested in a well 2 Å or more away, and relaxed up to six of those paths. r²SCAN ran up to four of the lowest. From r²SCAN's start, another learned potential then made bands to up to 32 points around the guest, and r²SCAN ran up to three of the lowest. Where r²SCAN met a lower start, both searches proposed again from there, for up to six rounds in all. r²SCAN's lowest band from the last start that moves the guest 1.8 Å or more is given, with any that ends in a well preferred. In 1 of the voids a like guest's result pointed to a much lower path or site, so its path, or its whole structure with this guest in its place, was tried too, with more rounds from any lower start. ", "definitions": "The solution energy is the cell's with the guest, less the host's and that of an atom of the guest's element. Where the host relaxed to a lower state once the guest was taken out, that state is the reference (host_settled_by_eV). The barrier is the path's top over its start, and the top over the element is the sum of those two. Any settling of the glass along the path counts in its top and end. Where the guest's resting place includes the chief moves of a still lower state, which the same cell reached once a guest was taken out in another run, that one is the reference (host_settled_in_another_run_by_eV). An element's reference is its crystal, relaxed in each functional: face-centred cubic Pt. A rate is (kT/h) exp(−barrier/kT), with that prefactor assumed, for a guest that is already at the start. It ignores the hop back, and so is no rate of diffusion. Neighbours lie within 0.45 Å of the sum of the two covalent radii. Charges and volumes are Bader's, and are null where the program warned of unstable basins at or beside the guest, and for Be, whose charges proved erratic. Moments are Hirshfeld's, and in a host that is otherwise no magnet a small one on the cell alone may be an artefact. atoms_near lists those within 3.6 Å of the guest, by their x, y and z from it in Å. band is at the one k-point, and gives each image's distance of the guest from its start in Å, and its energy in eV. Of the other bands, an unfinished one was usually stopped as too high, so its top is no saddle, and one to no well ends under 0.05 eV below its top. band's_warnings are the program's own codes. estimated_change_at_a_relaxed_volume_eV comes from the pressures and the bulk modulus, and isn't included in any value.", "lab_check": "This missed its check. It rests on three loose measurements of Cu's activation energy, with a mark of 25% on average. The last probably includes the energy of solution, and our mean top over the element is 58% under it. We found no value that we could use for amorphous Ta–N, Ta–Si–N, Ti–Si–N, W–N or a carbide. In 32 scored cases in metallic glasses the same barrier was on average 53% off, and too low in all. So these single hops' barriers and rates shouldn't be taken for those of long-range diffusion. No solution energy was checked.", "known_errors": "Sites differ, so in nitrides and carbides a case's mean solution energy has a standard error of about 0.24 eV (34% of its typical size), and its mean barrier one of 0.23 eV (18%). In other hosts those are 0.16 eV (26%) and 0.18 eV (16%). A missed path leaves a barrier too high, and a missed site leaves a solution energy too high and usually its barrier too low. A settling of the glass that no run exposed counts as binding, and leaves a solution energy too low. The later rounds of the search lowered the first round's top by over 0.1 eV in 161 of 791 voids. In 5% of hops the motion across the top is chiefly the host's, so the barrier of the guest's own step may differ. In 15 cases, a search twice as hard from another seed moved 90 solution energies by a mean of 0.24 eV (31% of their mean size): 22 down and 14 up by over 0.1 eV, and at worst by 2.0. It moved 88 barriers by a mean of 0.29 eV (22% of their mean size): 22 down and 24 up by over 0.1 eV, and at worst by 2.5. It moved those 15 cases' mean barriers by a mean of 0.16 eV (12% of their mean size). Going from the one k-point to the mesh moved 1309 barriers of voids and vacancies by a mean of 0.05 eV (5% of their mean size), and a 3×3×3 mesh then moved 16 voids' barriers by a mean of 0.02 eV (1% of their mean size). VASP's r²SCAN, on the same structures, differed from 23 barriers by a mean of 0.005 eV (0.5% of their mean size). The test of a top's order left 13 voids' barriers unchanged, 12 of them in metallic glasses. Three more, in trial cells of nitrides, gave no comparison, as the repeat found a lower start. No larger cell was tried.", "the_host": {"cells": "3 periodic cells with no surface, chosen from four or five for a low energy and no strong Bragg peak, though so small a cell can be partly ordered or demixed. Learned potentials quenched them from the melt (NEP89, under 1 GPa, at about 100 and 500 K/ps). The learned PET-MAD-S 1.6 annealed each briefly and kept whichever of 450 or more local disturbances, swaps of unlike atoms among them, lowered it, and r²SCAN relaxed it to about zero stress. Such a glass can still settle further, and a deposited film can be more porous, less pure or crystalline.", "atoms_in_a_cell": {"B": 80, "Ti": 40}, "in_r²SCAN_without_spin": {"density_g_cm3": 4.17, "one_cell's_rough_bulk_modulus_GPa": 210, "states_at_the_Fermi_level_per_eV_and_atom": 0.28, "mean_Bader_charges_e": {"B": -0.72, "Ti": 1.43}}}, "over_the_voids": {"barrier_eV": {"count": 6, "mean": {"r²SCAN": 1.89, "PBEsol": 2.0, "RPBE": 1.8}, "r²SCAN's_range": [0.73, 3.89], "r²SCAN's_standard_error": 0.63, "methods'_agreement_beyond_0.05_eV": {"on_each_member's_sign": {"agree": 6, "disagree": 0}, "on_each_pair's_order": {"agree": 11, "disagree": 1, "too_close_to_tell": 3}}}}, "voids": [{"cell": 1, "doubts": ["Some of these results are doubtful; see the notes after them."], "barrier_eV": {"r²SCAN": 1.15, "PBEsol": 1.28, "RPBE": 1.09}, "end_over_start_eV": {"r²SCAN": 0.8, "PBEsol": 1.03, "RPBE": 0.77}, "log10_of_the_hop's_rate_per_s": {"100 °C": {"r²SCAN": -2.6, "PBEsol": -4.4, "RPBE": -1.9, "spread": 2.5}, "400 °C": {"r²SCAN": 4.6, "PBEsol": 3.5, "RPBE": 5.0, "spread": 1.5}}, "host_settled_by_eV": {"r²SCAN": 1.93}, "in_r²SCAN": {"start's_distance_from_the_void_Å": 0.8, "at_the_start": {"neighbours": {"B": {"count": 8, "shortest_Å": 2.11, "mean_Å": 2.25}, "Ti": {"count": 7, "shortest_Å": 2.85, "mean_Å": 3.01}}, "charge_e": -0.78, "volume_Å³": 17.4, "moment_μB": 0.0, "atoms_near": "B 1.13 1.54 0.89; B -0.30 -2.04 -0.72; B -0.58 2.09 0.43; B 0.78 -0.89 -1.89; B -1.82 -1.34 0.06; B -1.51 -0.44 1.63; B -1.07 1.54 -1.39; B 0.32 0.80 -2.27; Ti 0.59 0.20 2.78; Ti 2.01 -2.04 -0.28; Ti -2.75 0.91 0.24; Ti -1.67 -0.78 -2.36; Ti -0.57 -2.53 1.52; Ti 0.88 2.85 -1.07; B 2.92 -0.31 1.33; Ti 2.65 0.61 -1.75; B -1.45 2.21 1.89; B 2.54 1.32 1.91"}, "host_atoms_displaced_over_1_Å_at_the_start": {"B": 4, "Ti": 1}, "rise_in_the_cell's_pressure_on_insertion_GPa": 2.13, "estimated_change_at_a_relaxed_volume_eV": {"solution_energy": -0.02, "barrier": -0.05}, "at_the_top": {"neighbours": {"B": {"count": 3, "shortest_Å": 2.1, "mean_Å": 2.2}, "Ti": {"count": 5, "shortest_Å": 2.4, "mean_Å": 2.74}}, "charge_e": -1.04, "volume_Å³": 19.6, "moment_μB": 0.0}, "moving_most_across_the_top": "B, 2.1 Å from the guest", "at_the_end": {"neighbours": {"B": {"count": 5, "shortest_Å": 2.06, "mean_Å": 2.24}, "Ti": {"count": 5, "shortest_Å": 2.52, "mean_Å": 2.8}}, "charge_e": -1.25, "volume_Å³": 20.7, "moment_μB": 0.0}, "jump_Å": 2.49, "neighbours_left_behind": 11, "other_atoms_that_moved_over_1_Å": ["B 1.4"], "band": [[0.0, 0.0], [0.5, 0.56], [1.2, 0.81], [1.6, 1.04], [1.8, 1.15], [2.2, 0.44], [2.3, 0.67], [2.5, 0.77]], "band's_warnings": ["neb_end_point"], "other_bands'_tops_eV": ["1.15", "1.15", "2.09 (unfinished)", "3.64 (unfinished)"], "moved_with_spin": false, "rise_in_the_cell's_pressure_from_start_to_top_GPa": 0.81}, "notes_on_the_results": {"doubts": ["The host settled by 1.9 eV around this guest, so its cell is no longer quite the one that other guests met."]}}, {"cell": 1, "doubts": ["Some of these results are doubtful; see the notes after them."], "barrier_eV": {"r²SCAN": 0.73, "PBEsol": 0.74, "RPBE": 0.61}, "end_over_start_eV": {"r²SCAN": 0.42, "PBEsol": 0.5, "RPBE": 0.36}, "log10_of_the_hop's_rate_per_s": {"100 °C": {"r²SCAN": 3.0, "PBEsol": 2.9, "RPBE": 4.7, "spread": 1.8}, "400 °C": {"r²SCAN": 7.7, "PBEsol": 7.6, "RPBE": 8.6, "spread": 1.0}}, "in_r²SCAN": {"start's_distance_from_the_void_Å": 0.7, "at_the_start": {"neighbours": {"B": {"count": 6, "shortest_Å": 2.09, "mean_Å": 2.36}, "Ti": {"count": 6, "shortest_Å": 2.63, "mean_Å": 2.87}}, "charge_e": -1.0, "volume_Å³": 20.0, "moment_μB": 0.0, "atoms_near": "B -1.38 1.14 1.07; B 0.93 -1.94 -0.80; B 1.91 -0.59 -1.13; B -0.62 -2.28 -0.17; B 0.05 0.94 2.31; B 1.90 1.07 -1.40; Ti 1.31 -1.68 1.55; Ti -1.50 -0.85 2.17; Ti 2.04 1.56 1.07; Ti 0.25 2.63 -1.19; Ti -0.28 0.28 -2.91; B -0.73 2.68 1.14; B -2.10 -2.02 -1.19; B 1.34 -1.59 -2.43; Ti -3.07 0.00 -0.96; B -2.95 0.87 1.52; B -0.74 -3.15 1.24; B -1.59 1.96 -2.49"}, "host_atoms_displaced_over_1_Å_at_the_start": {"B": 3}, "estimated_change_at_a_relaxed_volume_eV": {"barrier": -0.01}, "at_the_top": {"neighbours": {"B": {"count": 6, "shortest_Å": 2.41, "mean_Å": 2.51}, "Ti": {"count": 6, "shortest_Å": 2.7, "mean_Å": 2.87}}, "charge_e": -0.81, "volume_Å³": 20.7, "moment_μB": 0.0}, "moving_most_across_the_top": "B, 2.6 Å from the guest", "at_the_end": {"neighbours": {"B": {"count": 6, "shortest_Å": 2.2, "mean_Å": 2.26}, "Ti": {"count": 5, "shortest_Å": 2.74, "mean_Å": 2.87}}, "charge_e": -0.73, "volume_Å³": 20.6, "moment_μB": 0.0}, "jump_Å": 2.0, "neighbours_left_behind": 7, "other_atoms_that_moved_over_1_Å": ["B 2.4", "B 1.7", "B 1.2"], "band": [[0.0, 0.0], [0.1, 0.24], [0.3, 0.49], [0.5, 0.79], [0.3, 0.36], [0.2, 0.18], [0.2, 0.15], [0.8, 0.55], [1.5, 0.59], [2.0, 0.71], [2.0, 0.45]], "band's_warnings": ["neb_end_point"], "other_bands'_tops_eV": ["1.71", "3.08 (unfinished)", "3.29 (unfinished)", "3.63 (unfinished)"], "moved_with_spin": false, "rise_in_the_cell's_pressure_from_start_to_top_GPa": 0.16}, "notes_on_the_results": {"doubts": ["The motion across the top is chiefly that of other atoms, so the barrier of the hopping atom's own step may differ."]}}, {"cell": 2, "doubts": ["Some of these results are doubtful; see the notes after them."], "solution_energy_eV": {"r²SCAN": -0.15, "PBEsol": -0.32, "RPBE": -0.12}, "barrier_eV": {"r²SCAN": 0.93, "PBEsol": 0.77, "RPBE": 0.89}, "top_over_the_element_eV": {"r²SCAN": 0.78, "PBEsol": 0.44, "RPBE": 0.77}, "end_over_start_eV": {"r²SCAN": 0.16, "PBEsol": 0.21, "RPBE": 0.15}, "log10_of_the_hop's_rate_per_s": {"100 °C": {"r²SCAN": 0.3, "PBEsol": 2.5, "RPBE": 0.8, "spread": 2.2}, "400 °C": {"r²SCAN": 6.2, "PBEsol": 7.4, "RPBE": 6.5, "spread": 1.2}}, "host_settled_by_eV": {"r²SCAN": 0.52}, "in_r²SCAN": {"start's_distance_from_the_void_Å": 1.2, "at_the_start": {"neighbours": {"B": {"count": 6, "shortest_Å": 2.12, "mean_Å": 2.2}, "Ti": {"count": 6, "shortest_Å": 2.46, "mean_Å": 2.88}}, "charge_e": -0.97, "volume_Å³": 18.3, "moment_μB": 0.0, "atoms_near": "B -0.23 -0.86 1.92; B 1.29 -0.84 -1.49; B 1.60 1.23 0.75; B 2.18 -0.19 0.01; B -1.74 -0.42 1.29; B 0.30 2.38 0.07; Ti -2.14 0.81 -0.90; Ti 0.63 -2.42 0.41; Ti -0.16 1.49 2.31; Ti 2.01 1.68 -1.53; Ti -1.13 -1.74 -2.43; B -0.01 2.88 -1.54; Ti 2.14 -0.53 2.43; B -2.49 1.42 1.63; B 0.87 -0.92 -3.10; B 3.06 -0.61 -1.32; B 0.39 -2.26 2.61; B -0.97 2.00 -2.67"}, "host_atoms_displaced_over_1_Å_at_the_start": {"B": 1}, "rise_in_the_cell's_pressure_on_insertion_GPa": 2.38, "estimated_change_at_a_relaxed_volume_eV": {"solution_energy": -0.01, "barrier": 0.02}, "at_the_top": {"neighbours": {"B": {"count": 4, "shortest_Å": 2.13, "mean_Å": 2.31}, "Ti": {"count": 4, "shortest_Å": 2.48, "mean_Å": 2.65}}, "charge_e": -0.71, "volume_Å³": 18.9, "moment_μB": 0.0}, "moving_most_across_the_top": "B, 2.1 Å from the guest", "at_the_end": {"neighbours": {"B": {"count": 8, "shortest_Å": 2.12, "mean_Å": 2.26}, "Ti": {"count": 5, "shortest_Å": 2.62, "mean_Å": 2.85}}, "charge_e": -0.78, "volume_Å³": 18.0, "moment_μB": 0.0, "cell's_moment_μB": 0.3}, "jump_Å": 2.57, "neighbours_left_behind": 8, "other_atoms_that_moved_over_1_Å": ["B 1.3"], "band": [[0.0, 0.0], [0.2, 0.27], [0.6, 0.88], [1.1, 0.81], [1.1, 0.87], [1.1, 1.01], [1.4, 1.0], [1.6, 0.96], [2.2, 0.62], [2.6, 0.26]], "other_bands'_tops_eV": ["1.01", "3.14 (unfinished)", "4.26 (unfinished)", "4.59 (unfinished)"], "moved_with_spin": false, "rise_in_the_cell's_pressure_from_start_to_top_GPa": -0.56}, "notes_on_the_results": {"doubts": ["The host settled by 0.5 eV around this guest, so its cell is no longer quite the one that other guests met."]}}, {"cell": 2, "took_the_site_of_a_host_atom": "B", "doubts": ["Some of these results are doubtful; see the notes after them."], "solution_energy_eV": {"r²SCAN": -1.21, "PBEsol": -1.48, "RPBE": -1.15}, "barrier_eV": {"r²SCAN": 0.78, "PBEsol": 0.96, "RPBE": 0.78}, "top_over_the_element_eV": {"r²SCAN": -0.43, "PBEsol": -0.52, "RPBE": -0.37}, "end_over_start_eV": {"r²SCAN": 0.4, "PBEsol": 0.56, "RPBE": 0.42}, "log10_of_the_hop's_rate_per_s": {"100 °C": {"r²SCAN": 2.3, "PBEsol": -0.1, "RPBE": 2.4, "spread": 2.5}, "400 °C": {"r²SCAN": 7.3, "PBEsol": 6.0, "RPBE": 7.3, "spread": 1.3}}, "host_settled_by_eV": {"r²SCAN": 0.67}, "in_r²SCAN": {"start's_distance_from_the_void_Å": 3.0, "at_the_start": {"neighbours": {"B": {"count": 5, "shortest_Å": 2.16, "mean_Å": 2.27}, "Ti": {"count": 6, "shortest_Å": 2.67, "mean_Å": 2.91}}, "charge_e": -0.64, "volume_Å³": 18.9, "moment_μB": 0.0}, "host_atoms_displaced_over_1_Å_at_the_start": {"B": 3}, "rise_in_the_cell's_pressure_on_insertion_GPa": 1.23, "estimated_change_at_a_relaxed_volume_eV": {"solution_energy": -0.06, "barrier": -0.07}, "at_the_top": {"neighbours": {"B": {"count": 4, "shortest_Å": 2.12, "mean_Å": 2.23}, "Ti": {"count": 3, "shortest_Å": 2.6, "mean_Å": 2.62}}, "charge_e": -0.73, "volume_Å³": 19.6, "moment_μB": 0.0, "atoms_near": "B -0.72 1.76 -0.93; B -0.90 -1.78 0.76; B 2.11 -0.52 -0.42; B 1.48 0.41 -1.92; Ti 0.75 -2.40 -0.64; Ti 1.74 1.97 -0.09; Ti -2.63 -0.15 -0.07; B -0.40 0.81 -2.50; B -1.16 2.32 0.91; B 0.48 -2.30 1.69; B 2.93 0.28 0.92; B -1.55 -2.66 -0.48; B 0.52 -0.49 -3.13; B 0.18 2.57 1.94; B -2.29 2.34 -0.36; B 0.92 -1.35 3.04; B -0.17 0.00 3.58"}, "moving_most_across_the_top": "the guest", "at_the_end": {"neighbours": {"B": {"count": 6, "shortest_Å": 2.04, "mean_Å": 2.24}, "Ti": {"count": 6, "shortest_Å": 2.63, "mean_Å": 2.98}}, "charge_e": -0.92, "volume_Å³": 19.7, "moment_μB": 0.0}, "jump_Å": 2.19, "neighbours_left_behind": 6, "other_atoms_that_moved_over_1_Å": [], "band": [[0.0, 0.0], [0.1, 0.06], [0.7, 0.21], [1.0, 0.17], [1.1, 0.21], [0.9, 0.34], [1.3, 0.73], [1.7, 0.67], [1.9, 0.63], [2.0, 0.53], [2.2, 0.33]], "other_bands'_tops_eV": ["4.41", "2.39 (unfinished)", "4.19 (unfinished)"], "proposed_paths_that_gave_no_band": 1, "moved_with_spin": false, "rise_in_the_cell's_pressure_from_start_to_top_GPa": 0.84}, "notes_on_the_results": {"doubts": ["The host settled by 0.7 eV around this guest, so its cell is no longer quite the one that other guests met."]}}, {"cell": 3, "took_the_site_of_a_host_atom": "B", "solution_energy_eV": {"r²SCAN": 0.28, "PBEsol": 0.39, "RPBE": 0.34}, "barrier_eV": {"r²SCAN": 3.89, "PBEsol": 4.03, "RPBE": 3.72}, "top_over_the_element_eV": {"r²SCAN": 4.17, "PBEsol": 4.42, "RPBE": 4.06}, "end_over_start_eV": {"r²SCAN": 3.79, "PBEsol": 3.84, "RPBE": 3.65}, "log10_of_the_hop's_rate_per_s": {"100 °C": {"r²SCAN": -39.6, "PBEsol": -41.5, "RPBE": -37.3, "spread": 4.2}, "400 °C": {"r²SCAN": -16.0, "PBEsol": -17.0, "RPBE": -14.7, "spread": 2.3}}, "in_r²SCAN": {"start's_distance_from_the_void_Å": 2.8, "at_the_start": {"neighbours": {"B": {"count": 5, "shortest_Å": 2.08, "mean_Å": 2.21}, "Ti": {"count": 6, "shortest_Å": 2.65, "mean_Å": 2.79}}, "charge_e": -1.13, "volume_Å³": 18.7, "moment_μB": 0.0, "atoms_near": "B -0.47 2.02 -0.10; B -1.90 -0.21 0.85; B -0.52 0.13 -2.12; B 2.24 0.35 -0.07; B 0.96 -2.20 0.44; Ti 1.50 -1.42 -1.65; Ti 0.52 -0.84 2.50; Ti 1.40 1.98 1.24; Ti -1.65 -2.05 -0.86; Ti -2.42 1.17 -1.01; Ti -1.46 1.72 2.00; B 0.68 3.18 -0.44; B -3.21 -0.92 0.14; B -0.17 -0.98 -3.27; B 2.99 0.39 1.63; B 0.49 -3.31 -0.87; B 2.77 1.72 -1.22; Ti -0.44 2.59 -2.37; B 0.47 1.41 3.21; B 3.23 0.02 -1.47"}, "host_atoms_displaced_over_1_Å_at_the_start": {"B": 1, "Ti": 1}, "rise_in_the_cell's_pressure_on_insertion_GPa": 3.49, "estimated_change_at_a_relaxed_volume_eV": {"solution_energy": -0.2, "barrier": -0.27}, "at_the_top": {"neighbours": {"B": {"count": 4, "shortest_Å": 2.01, "mean_Å": 2.19}, "Ti": {"count": 4, "shortest_Å": 2.38, "mean_Å": 2.54}}, "charge_e": -1.09, "volume_Å³": 19.4, "moment_μB": 0.0, "atoms_near": "B -0.77 -1.82 -0.39; B 1.32 1.18 -1.02; B 1.80 1.04 0.77; Ti -1.23 -0.14 2.04; B -0.23 -2.19 1.17; Ti 0.19 -0.75 -2.44; Ti 0.01 2.56 0.47; Ti 2.48 -0.64 -0.52; B -1.76 2.02 -1.15; B 2.35 -0.45 1.79; B -2.94 0.81 -0.19; B 1.98 0.69 -2.47; B -0.88 2.12 2.42; B -0.90 -2.74 -1.73; B -1.66 1.06 -2.81; Ti 1.23 -3.22 -0.35; Ti -2.81 -1.34 -1.77"}, "moving_most_across_the_top": "the guest", "at_the_end": {"neighbours": {"B": {"count": 5, "shortest_Å": 2.03, "mean_Å": 2.16}, "Ti": {"count": 5, "shortest_Å": 2.37, "mean_Å": 2.67}}, "charge_e": -1.1, "volume_Å³": 18.9, "moment_μB": 0.0}, "jump_Å": 2.51, "neighbours_left_behind": 6, "other_atoms_that_moved_over_1_Å": [], "band": [[0.0, 0.0], [0.1, 0.01], [0.3, 0.44], [0.8, 2.05], [1.8, 3.88], [2.5, 3.74], [2.5, 3.77]], "band's_warnings": ["neb_end_point"], "other_bands'_tops_eV": ["3.90", "3.82 (to no well)", "4.21 (unfinished)", "4.24 (unfinished)"], "proposed_paths_that_gave_no_band": 1, "moved_with_spin": false, "rise_in_the_cell's_pressure_from_start_to_top_GPa": 1.86}}, {"cell": 3, "took_the_site_of_a_host_atom": "B", "solution_energy_eV": {"r²SCAN": 0.14, "PBEsol": -0.12, "RPBE": 0.08}, "barrier_eV": {"r²SCAN": 3.84, "PBEsol": 4.2, "RPBE": 3.68}, "top_over_the_element_eV": {"r²SCAN": 3.98, "PBEsol": 4.08, "RPBE": 3.77}, "end_over_start_eV": {"r²SCAN": 1.84, "PBEsol": 2.31, "RPBE": 1.86}, "log10_of_the_hop's_rate_per_s": {"100 °C": {"r²SCAN": -39.0, "PBEsol": -43.9, "RPBE": -36.8, "spread": 7.1}, "400 °C": {"r²SCAN": -15.6, "PBEsol": -18.3, "RPBE": -14.4, "spread": 3.9}}, "in_r²SCAN": {"start's_distance_from_the_void_Å": 0.9, "at_the_start": {"neighbours": {"B": {"count": 7, "shortest_Å": 2.08, "mean_Å": 2.26}, "Ti": {"count": 6, "shortest_Å": 2.73, "mean_Å": 2.86}}, "charge_e": -0.9, "volume_Å³": 16.9, "moment_μB": 0.0, "atoms_near": "B 1.77 0.84 0.68; B -0.38 -1.87 0.96; B -1.39 1.62 0.28; B 1.96 -1.10 -0.32; B -0.44 1.85 -1.27; B -0.53 0.37 -2.27; B 0.81 1.00 2.19; Ti -2.50 -1.10 -0.13; Ti 0.34 -1.75 -2.08; Ti 1.81 1.00 -1.80; B 1.09 -2.59 0.21; Ti 1.46 -1.23 2.09; B -0.72 1.97 2.02; Ti 0.54 2.83 0.59; B -1.74 -0.81 -2.25; B 3.15 -0.05 0.39; Ti -1.01 0.02 3.01; B -3.00 1.19 0.13; B -1.84 -2.06 1.85; B 2.68 2.22 0.06; B -0.51 -2.15 2.80"}, "host_atoms_displaced_over_1_Å_at_the_start": {"B": 1}, "rise_in_the_cell's_pressure_on_insertion_GPa": 2.6, "estimated_change_at_a_relaxed_volume_eV": {"solution_energy": -0.11, "barrier": -0.29}, "at_the_top": {"neighbours": {"B": {"count": 5, "shortest_Å": 2.01, "mean_Å": 2.26}, "Ti": {"count": 5, "shortest_Å": 2.5, "mean_Å": 2.82}}, "charge_e": -0.98, "volume_Å³": 19.0, "moment_μB": 0.0, "atoms_near": "B -0.56 -1.92 0.21; B 0.69 1.50 1.15; B -1.56 -1.08 1.31; B 2.10 0.79 0.65; Ti 0.82 1.69 -1.65; Ti -0.83 -1.27 -2.06; B -1.50 0.92 -1.94; Ti 0.38 -0.70 2.52; B -1.46 2.35 -0.95; B -0.21 1.58 2.57; Ti 2.48 -1.59 0.96; B 0.08 -2.84 1.38; B 1.72 2.64 0.39; B 0.81 -0.24 -3.13; Ti 2.58 -0.60 -1.93; B -2.39 2.19 0.54; B -2.80 -0.15 -1.89; B -0.48 0.72 -3.37; Ti -0.52 3.36 0.86; Ti -3.54 -0.42 0.17"}, "moving_most_across_the_top": "the guest", "at_the_end": {"neighbours": {"B": {"count": 4, "shortest_Å": 2.05, "mean_Å": 2.13}, "Ti": {"count": 6, "shortest_Å": 2.56, "mean_Å": 2.68}}, "charge_e": -1.38, "volume_Å³": 19.5, "moment_μB": 0.0}, "jump_Å": 2.35, "neighbours_left_behind": 8, "other_atoms_that_moved_over_1_Å": ["B 2.2", "B 1.1"], "band": [[0.0, 0.0], [0.1, 0.29], [0.2, 0.69], [0.2, 1.07], [0.2, 0.91], [0.2, 0.98], [0.4, 1.69], [1.2, 3.75], [2.0, 2.46], [2.3, 2.01], [2.4, 1.7]], "other_bands'_tops_eV": ["4.52 (unfinished)", "4.68 (unfinished)", "5.32 (unfinished)"], "moved_with_spin": false, "rise_in_the_cell's_pressure_from_start_to_top_GPa": 2.35}}], "run_times": ["a search for paths on the learned potential PET-MAD-S 1.6 (121 atoms): 4,490 s on 16 vCPUs (Intel Xeon).", "r²SCAN relaxations and elastic bands in our DFT code, for a guest in a void, 17 runs (121 atoms): 21 to 70 s each on one H100.", "searches for saddles and their ends with a learned potential, and not DFT, 8 runs (121 atoms): 28 to 121 s each on one shared H100.", "a search for paths on the learned potential PET-MAD-S 1.6, 2 runs (121 atoms): 2,041 to 2,811 s each on 4 vCPUs (AMD EPYC).", "searches for lower electronic states, and single points in r²SCAN, PBEsol and RPBE, in our DFT code, 10 runs (120 to 121 atoms): 23 to 77 s each on one H100.", "r²SCAN relaxation of an element's crystal in our DFT code (1 atoms): 10 s on 8 vCPUs (AMD EPYC).", "PBEsol relaxation of an element's crystal in our DFT code (1 atoms): 7 s on 8 vCPUs (AMD EPYC).", "RPBE relaxation of an element's crystal in our DFT code (1 atoms): 7 s on 8 vCPUs (AMD EPYC).", "searches for lower electronic states, and single points in r²SCAN, PBEsol and RPBE, in our DFT code, 3 runs (120 atoms): 491 to 1,016 s each on 16 vCPUs (AMD EPYC)."]}